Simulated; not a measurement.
{"formula": "Na3LaHo2Te6", "space_group": "C2/m", "property": "relaxed structure and formation energy", "method": {"name": "r²SCAN+rVV10", "program": "our DFT code"}, "notes": ["A learned potential took the relaxation's first steps, and DFT finished it. No distortion of lower symmetry was looked for, except any that an order of spins or orbitals brings, so the crystal may be unstable against one.", "The values with spin–orbit coupling rest on a further run, with no atom moved. All the others leave it out. In our tests on six compounds, our DFT code and VASP differed by 0.01 eV per atom on average in the coupling's effect on the formation energy.", "The hull is built from a list of measured and predicted phases of these elements, in the same method. Most of those were relaxed by a learned potential and then loosely by DFT, which in a few left the potential's cell as it was.", "A label such as Na1 counts that element's sites, in the structure's order.", "The formation energy is relative to bcc Na, double hcp La, hcp Ho (taken without spin, though weak 5d moments would lower that metal by about 20 meV per atom in r²SCAN with 4f frozen) and trigonal Te.", "Our list of phases has no other structure of this formula, so none was compared.", "Ho is calculated as trivalent, with its 4f electrons held in the core, so their moment and levels are left out. Its PAW file is pslibrary's, regenerated with an added f projector that was set by agreement with VASP.", "Holding 4f in the core leaves false steps in formation energy from one lanthanide to the next. The energy above the hull mostly cancels these steps. A frozen 4f shell overstates the lanthanides' contraction. In our r²SCAN tests against measured cells, insulators' volumes were typically 2% too large with Pr or Nd and 1 to 2% too small with Dy to Tm, against 0.5% too large with Y, La or Lu.", "The gap in r²SCAN+rVV10 is typically 20 to 30% too narrow, by our tests.", "With spin–orbit coupling a gap in r²SCAN+rVV10 is usually too narrow, so it needn't be nearer the real one than the gap without.", "Its values with spin–orbit coupling are our DFT code's without it, plus the changes that VASP finds in r²SCAN, since our DFT code can't add it with our PAW files that hold 4f electrons in the core."], "structure": {"cell": {"a": 7.712, "b": 13.365, "c": 7.85, "beta": 109.18}, "sites": [["Na", "2a", 0, 0, 0], ["Na", "4g", 0, 0.3374, 0], ["La", "2d", 0, 0.5, 0.5], ["Ho", "4h", 0, 0.1673, 0.5], ["Te", "4i", 0.2328, 0, 0.7375], ["Te", "8j", 0.2473, 0.1731, 0.2621]], "relaxed_in": "r²SCAN+rVV10", "before_relaxation": {"source": "a calculated one from the Alexandria database", "space_group": "C2/m", "cell": {"a": 7.773, "b": 13.471, "c": 7.991, "beta": 108.98}, "sites": [["Na", "2a", 0, 0, 0], ["Na", "4g", 0, 0.3367, 0], ["La", "2d", 0, 0.5, 0.5], ["Ho", "4h", 0, 0.1673, 0.5], ["Te", "4i", 0.2325, 0, 0.7341], ["Te", "8j", 0.2488, 0.1727, 0.2657]]}}, "values": {"formation_energy_eV_per_atom": -1.584, "energy_above_hull_meV_per_atom": 5, "band_gap_eV": 1.59, "gap_is_direct": false, "least_direct_gap_eV": 2.08, "density_g_per_cm3": 5.66, "volume_Å3_per_atom": 31.84, "magnetic_order_without_4f_moments": "none", "formation_energy_with_spin_orbit_eV_per_atom": -1.57, "band_gap_with_spin_orbit_eV": 1.31, "least_direct_gap_with_spin_orbit_eV": 1.95, "dimensions_of_bonding": 3, "is_polar": false, "nearest_neighbours_Å": {"Ho–Te": 3.07, "Na–Te": 3.15, "La–Te": 3.2}, "neighbours": {"Na1": "6 Te (2 at 3.15 and 4 at 3.26 Å) [NaTe₆ octahedron, angles 86 to 94°]", "Na2": "6 Te (2 at 3.18, 2 at 3.23 and 2 at 3.27 Å) [NaTe₆ octahedron, angles 85 to 95°]", "La": "6 Te at 3.20 Å [LaTe₆ octahedron]", "Ho": "6 Te (2 at 3.07 and 4 at 3.08 Å) [HoTe₆ octahedron]", "Te1": "2 Ho at 3.08 Å, 3 Na (1 at 3.15 and 2 at 3.23 Å) and 1 La at 3.20 Å", "Te2": "2 Ho at 3.07 and 3.08 Å, 3 Na (1 at 3.18, 1 at 3.26 and 1 at 3.27 Å) and 1 La at 3.20 Å"}, "lowest_mixture_of_other_formulas": [{"formula": "NaHoTe2", "space_group": "R-3m", "share_of_atoms": 0.667, "formation_energy_eV_per_atom": -1.561, "structure_is_by_analogy": true}, {"formula": "NaLaTe2", "space_group": "R-3m", "share_of_atoms": 0.333, "formation_energy_eV_per_atom": -1.645, "structure_is_by_analogy": true}], "energy_above_that_mixture_meV_per_atom": 5}, "notes_on_the_results": {"notes": ["Through its 6 Te, each Na shares edges with 6 Na, 2 La and 4 Ho, and corners with 2 La and 4 Ho. Through its 6 Te, La shares edges with 6 Na and 6 Ho, and corners with 6 Na. Through its 6 Te, Ho shares edges with 6 Na, 3 La and 3 Ho, and corners with 6 Na.", "No moments survive from a start with parallel spins.", "The band gap is indirect, from Γ to the zone-boundary point k = (0, 1, 0). The least direct gap lies at a point near k = (0, 0.81, 0). Here k is in the reciprocal axes of the conventional cell.", "In VASP's r²SCAN, the gap with spin–orbit coupling is 1.34 eV, against 1.63 eV without it. Its band edges weren't searched for again with spin–orbit coupling, so its gap with that may be too wide."], "on_the_method": {"known_error": "On compounds with a large volume per atom in our tests, it missed measured formation enthalpies by 0.06 eV per atom and volumes by 1.7% on average. Its competing phases and elements may have used any of our builds. Put on one zero, their energies agreed within 0.13 meV per atom in nine of ten, but about one magnetic run in fifty ended in another state."}}, "run_times": {"relaxation_and_ground_state": ["The learned potential PET-OMat, first guess at the structure, which DFT may not use (12 atoms): 8 s on 4 vCPUs (AMD EPYC).", "Our DFT code, r²SCAN+rVV10 single point (12 atoms, 3×3×3 k-mesh, spin-polarised): 8 s on 4 vCPUs (AMD EPYC).", "Our DFT code, r²SCAN+rVV10 single point (12 atoms, 108 k-points): 12 s on 16 vCPUs (Intel Xeon).", "Our DFT code, r²SCAN+rVV10 relaxation (12 atoms, 3×3×3 k-mesh, 5 steps): 11 s on 16 vCPUs (Intel Xeon).", "Our DFT code, r²SCAN+rVV10 single point with band energies, 2 runs (12 atoms, 3×3×3 k-mesh): 19 s (bands at 81 k-points) and 33 s (bands at 52 k-points) on 16 vCPUs (Intel Xeon).", "Our DFT code, r²SCAN+rVV10 single point with band energies (12 atoms, 3×3×3 k-mesh, bands at 11 k-points): 7 s on 4 vCPUs (AMD EPYC)."]}}